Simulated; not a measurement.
{"formula": "K3V2MoO8", "space_group": "P-3m1", "property": "orbital make-up of the electronic states", "method": {"name": "r²SCAN+U (U = 1 eV on V and 2.7 eV on Mo), with Löwdin's projections of the states", "program": "our DFT code", "known_error": "In our tests on eleven compounds of Cr to Ni, VASP's U, which acts on other orbitals than our DFT code's, gave the d states 1 to 9 points more of the valence edge, in one made the lowest empty state another band's, and moved the d states' centre up by up to 0.4 eV and the anion's p down by up to 0.6 in the five where those were compared, while another choice of orbitals often changes a share by 10 to 60% of itself."}, "notes": ["Our DFT code projects the states on free atoms' orbitals, made orthogonal by Löwdin's method, and our own script averages over energy, so counts and shares are approximate.", "A shell's centre is the mean energy of the middle 80% of its filled states, over all its element's atoms, and its marks are the means around their 10% and 90% points. Its count includes its share of the bonds, so a formally empty shell has one too.", "What a shell has below the lowest energy that is counted, as in the 2s bands of N, O and F, is left out, so its count can be short.", "Energies are from the valence-band top, and states are counted down to −12 eV, or −17 for K 3p. A shell may have gaps between its marks, so its centre is a mean and needn't be a level. Weight in a distant band can pull a mark far out, and the centre too.", "The U lowers the filled states of the shell that it acts on and raises the empty ones, so these figures depend on its size.", "The shares of the highest filled and the lowest empty state are means over any states that are degenerate with them. Those within 0.3 eV can differ, since a flatter band nearby can outweigh that state.", "The rest of the states lies in shells that aren't named, such as most elements' outer s, or in no orbital, as between the atoms. Most metals' empty p shells aren't projected on, so their neighbours' counts and shares take in part of that weight.", "The remaining notes are on the crystal's structure and ground state.", "The gap in r²SCAN+U may be too narrow, but a U on Mo or W can also open a gap in a crystal that is really a metal.", "r²SCAN+U can choose the wrong magnetic order, or give one to a crystal that really has none."], "caution": "The crystal's structure or ground state is in some doubt; see the notes after the results.", "values": {"filled_shells": {"K 3p": {"electrons_per_atom": 6.0, "centre_eV": -12.86, "lower_mark_eV": -13.0, "upper_mark_eV": -12.8}, "V 3d": {"electrons_per_atom": 3.0, "centre_eV": -4.44, "lower_mark_eV": -5.5, "upper_mark_eV": -2.9}, "Mo 4d": {"electrons_per_atom": 4.0, "centre_eV": -3.01, "lower_mark_eV": -5.5, "upper_mark_eV": -0.2}, "O 2p": {"electrons_per_atom": 4.9, "centre_eV": -3.52, "lower_mark_eV": -5.3, "upper_mark_eV": -1.9}}, "shares_within_0.3_eV_of_the_valence_band_top_percent": {"Mo 4d": 51, "O 2p": 41, "V 3d": 5, "the rest": 3}, "shares_within_0.3_eV_of_the_conduction_band_bottom_percent": {"V 3d": 62, "O 2p": 18, "Mo 4d": 15, "the rest": 5}, "shares_of_the_highest_filled_state_percent": {"Mo 4d": 51, "O 2p": 43, "V 3d": 3, "the rest": 3}, "shares_of_the_lowest_empty_state_percent": {"V 3d": 60, "Mo 4d": 23, "O 2p": 13, "the rest": 4}}, "structure": {"cell": {"a": 5.742, "c": 7.408}, "sites": [["K", "1a", 0, 0, 0], ["K", "2d", "1/3", "2/3", 0.3198], ["V", "2d", "1/3", "2/3", 0.752], ["Mo", "1b", 0, 0, 0.5], ["O", "2d", "1/3", "2/3", 0.9744], ["O", "6i", 0.1701, 0.8299, 0.669]], "relaxed_in": "r²SCAN+U (U = 1 eV on V and 2.7 eV on Mo)", "starting_structure": "a calculated one from the Alexandria database"}, "ground_state": {"method": "r²SCAN+U", "program": "our DFT code", "energy_above_hull_meV_per_atom": 0, "magnetic_order": "antiferromagnetic"}, "notes_on_the_results": {"notes": ["The highest energy at which K 3p holds most of the states is −12.71 eV, and the next band begins 6.90 eV above that.", "The remaining notes are on the crystal's structure and ground state.", "A non-collinear magnetic order, of which none was calculated, is likely to be lower."]}, "run_times": {"this_property": ["Our DFT code, r²SCAN+U single point with density of states (28 atoms, 5×5×5 k-mesh, 11×11×11 k-mesh for the density of states, spin-polarised): 11 min on 16 vCPUs (Intel Xeon)."]}}